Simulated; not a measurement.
{"formula": "Sc5HfAu6", "space_group": "Immm", "property": "orbital make-up of the electronic states", "method": {"name": "r²SCAN, with Löwdin's projections of the states", "program": "our DFT code", "known_error": "In our tests on 61 crystals, our DFT code and VASP agreed within 0.05 eV on a centre and 1 point on a share nine times in ten, but another choice of orbitals often changes a share by 10 to 60% of itself, and typically moves a centre by 0.1 eV, or by 0.3 for an early metal's d and 0.7 for a metal's p."}, "notes": ["Our DFT code projects the states on free atoms' orbitals, made orthogonal by Löwdin's method, and our own script averages over energy, so counts and shares are approximate.", "A shell's centre is the mean energy of the middle 80% of its filled states, over all its element's atoms, and its marks are the means around their 10% and 90% points. Its count includes its share of the bonds, so a formally empty shell has one too.", "Energies are from the Fermi level, and states are counted down to −12 eV, or −17 for Sc 3d and Hf 5d. A shell may have gaps between its marks, so its centre is a mean and needn't be a level. Weight in a distant band can pull a mark far out, and the centre too.", "Densities of states are of both spins, and are converged to about 5%, except beside narrow peaks and in dips. Those at the Fermi level are averaged over about 0.1 eV, so beside a steep edge they take in its tail.", "The rest of the states lies in shells that aren't named, such as most elements' outer s, or in no orbital, as between the atoms. Most metals' empty p shells aren't projected on, so their neighbours' counts and shares take in part of that weight.", "The d shell of Sc is wide enough to take in part of the neighbours' states, so its weight in the filled states and at the Fermi level can be too high.", "These states are calculated without spin–orbit coupling, which would split Au 5d and Hf 5d."], "structure": {"cell": {"a": 4.782, "b": 6.852, "c": 14.255}, "sites": [["Sc", "2a", 0, 0, 0], ["Sc", "4i", 0, 0, 0.3256], ["Sc", "4j", 0.5, 0, 0.1609], ["Hf", "2d", 0.5, 0, 0.5], ["Au", "4h", 0, 0.2282, 0.5], ["Au", "8l", 0, 0.2659, 0.1654]], "relaxed_in": "r²SCAN", "starting_structure": "a calculated one from the Alexandria database"}, "values": {"filled_shells": {"Sc 3d": {"electrons_per_atom": 1.8, "centre_eV": -2.4, "lower_mark_eV": -5.9, "upper_mark_eV": -0.3}, "Hf 5d": {"electrons_per_atom": 3.2, "centre_eV": -3.04, "lower_mark_eV": -6.3, "upper_mark_eV": -0.4}, "Au 5d": {"electrons_per_atom": 9.6, "centre_eV": -5.29, "lower_mark_eV": -6.2, "upper_mark_eV": -4.1}}, "states_at_the_fermi_level_per_eV_per_atom": 0.62, "mean_states_per_eV_per_atom_in_ranges_from_the_fermi_level": {"−1.5 to 0 eV": 0.57, "−0.3 to 0 eV": 0.6, "0 to 0.3 eV": 0.78, "0 to 1.5 eV": 1.1}, "shares_at_the_fermi_level_percent": {"Sc 3d": 56, "Hf 5d": 13, "Au 5d": 7, "the rest": 24}, "states_at_the_fermi_level_per_eV_per_atom_of_its_element": {"Sc 3d": 0.83, "Hf 5d": 0.95, "Au 5d": 0.085}}, "ground_state": {"method": "r²SCAN", "program": "our DFT code", "energy_above_hull_meV_per_atom": 29, "magnetic_order": "none"}, "notes_on_the_results": {"notes": ["Within 1.5 eV of the Fermi level the density of states, per eV and atom and averaged over about 0.1 eV, is highest (1.59) at +0.65 eV. Within 1.5 eV of the Fermi level it is lowest (0.45) at the lower end of that range."]}, "run_times": {"this_property": ["Our DFT code, r²SCAN single point with density of states (12 atoms, 8×8×8 k-mesh, 15×15×15 k-mesh for the density of states): 69 s on 16 vCPUs (AMD EPYC)."]}}